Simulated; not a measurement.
{"formula": "Ca4O3(OH)2", "space_group": "P-3m1", "property": "Bader charges", "method": {"name": "r²SCAN+rVV10, with Bader's analysis of the density", "program": "our DFT code", "known_error": "In our tests on over 100 crystals, our DFT code's and VASP's mean charges of an element differed by 0.01 e in the median, and by about 0.3 e at most, in perchlorates, where our DFT code's match a calculation with all the electrons."}, "notes": ["Sites are numbered by element in the order of the structure's list, and are given only where an element's atoms differ by 0.05 e or more.", "A Bader charge is not an oxidation state: in a salt it's usually smaller, and in an alloy it also counts how the atoms share the space.", "Our own script averages the atoms' charges, and gives any maximum of the density on a bond between two like atoms of a non-metal or metalloid to those atoms.", "The remaining notes are on the crystal's structure and ground state.", "The gap in r²SCAN+rVV10 is typically 20 to 30% too narrow, by our tests."], "values": {"mean_charges_e": {"Ca": 1.54, "O": -1.46, "H": 0.57}, "charges_of_unlike_sites_e": {"O1": -1.52, "O2": -1.37, "O3": -1.52}, "mean_basin_volumes_Å3": {"Ca": 11.6, "O": 16.4, "H": 2.3}}, "structure": {"cell": {"a": 3.429, "c": 13.079}, "sites": [["Ca", "2c", 0, 0, 0.3146], ["Ca", "2d", "1/3", "2/3", 0.1046], ["O", "1a", 0, 0, 0], ["O", "2d", "1/3", "2/3", 0.4058], ["O", "2d", "1/3", "2/3", 0.7907], ["H", "2d", "1/3", "2/3", 0.4795]], "relaxed_in": "r²SCAN+rVV10", "starting_structure": "a calculated one, made by putting other elements into a structure from the Materials Project or the Crystallography Open Database and relaxing it with the learned potential PET-OMat"}, "ground_state": {"method": "r²SCAN+rVV10", "program": "our DFT code", "energy_above_hull_meV_per_atom": 11, "magnetic_order": "none"}, "run_times": {"this_property": ["Our DFT code, r²SCAN+rVV10 single point with Bader charges (11 atoms, 363 k-points): 23 s on 4 vCPUs (Intel Xeon)."]}}